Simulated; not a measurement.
{"material": "amorphous La₀.₆Nb₀.₄O₁.₉ on GaN", "family": "amorphous insulators on GaN and silicon carbide", "design": {"channel": "GaN", "host": "La", "guest": "Nb", "share": 0.4, "nitrogen": 0}, "what": "one cell of amorphous La₀.₆Nb₀.₄O₁.₉", "formula": "La19Nb13O61", "method": "Quenched from the melt with the learned potential PET-MAD, which also gave the vibrations, and relaxed with its cell in r²SCAN (our DFT code). The gap with vibrations is from one snapshot, so its difference from the gap at rest is noisy. A gap is at Γ. It passes over one filled level for every 20 anions, and up to as many empty ones that are spread over fewer than ten atoms. The optical permittivity is from r²SCAN in VASP.", "check_against_measurements": {"summary": "Barriers for holes were compared with 18 photoemission values from three groups, mostly of simple oxides on GaN. A change of insulator within one group's values was 0.63 eV off, against 1.03 eV for predicting no change, but among the metal oxides alone it was hardly better than predicting no change. Barriers for electrons failed the same check (1.6 eV off, no better than no change), and oxynitrides, the interface's own dipole and the other properties are unchecked.", "properties": {"barrier for holes": {"bar": "missed, with an error in a change of 0.63 eV, where 0.5 was allowed and predicting no change gives 1.03", "least_change_taken_as_resolved": "0.65 eV"}}, "failed": {"barrier for electrons": "an error in a change of 1.63 eV, against a bar of 0.50 and 1.60 for predicting no change"}}, "known_limit": "Against 12 measured cases on GaN and SiC, ten of this method's conduction edges were within about 0.8 eV, as often high as low. MgO's was about 3 eV too low, and that of an oxide of Al and Ti 1.5 eV too high. So a change in the barrier for electrons between insulators was no better than predicting none.", "caveats": ["By our own rule, a cell is partly crystallised if its cations' strongest Bragg peak is over half a perfect crystal's. Glassy ones have 0.15 to 0.4 of it, and some lie between.", "The hybrid's gaps of these glasses can miss those of real films by about 2 eV either way. Silica's is 9.9 eV against a measured 8.9 (Afanas'ev and Stesmans, 2000), and MgO's barriers on GaN are 2.3 eV for holes and 0.1 for electrons, against a measured 1.2 and 2.8 (Supardan and colleagues, 2019)."], "quench_ps": 14.1, "partly_crystallised": false, "density_g_cm3": 5.443, "optical_permittivity_zz": 4.198, "gap_ev": {"r2scan": 4.139, "hse06": 5.203, "dielectric_dependent_pbe0": 5.863, "dielectric_dependent_pbe0_with_vibrations": 5.484}, "cations": {"La": {"anions_around": 7.263, "median_bond_angstrom": 2.487}, "Nb": {"anions_around": 5.231, "median_bond_angstrom": 1.918}}, "largest_force_left_ev_angstrom": 0.048, "structure_from_learned_potential": {"lattice_angstrom": [[11.368, 0.0, 0.0], [0.0, 11.368, 0.0], [0.0, 0.0, 11.368]], "sites_fractional": [["Nb", 0.2795, 0.7446, 0.4557], ["La", 0.8333, 0.7017, 0.0797], ["O", 0.8235, 0.2443, 0.9978], ["La", 0.498, 0.5317, 0.2903], ["O", 0.0339, 0.5538, 0.7087], ["O", 0.6635, 0.601, 0.4067], ["O", 0.7337, 0.8647, 0.2119], ["La", 0.6412, 0.0036, 0.6019], ["O", 0.1939, 0.3994, 0.8109], ["Nb", 0.322, 0.0228, 0.033], ["O", 0.2514, 0.9292, 0.9142], ["O", 0.2139, 0.3535, 0.3254], ["La", 0.5426, 0.7874, 0.1023], ["O", 0.9598, 0.4774, 0.4804], ["O", 0.4437, 0.4136, 0.8273], ["O", 0.6331, 0.8362, 0.7296], ["O", 0.7016, 0.8729, 0.9817], ["O", 0.2945, 0.1638, 0.9323], ["O", 0.1842, 0.758, 0.1018], ["O", 0.8645, 0.6925, 0.3132], ["La", 0.8334, 0.0262, 0.0596], ["O", 0.7392, 0.4298, 0.8056], ["Nb", 0.9879, 0.9939, 0.6049], ["O", 0.6766, 0.132, 0.178], ["Nb", 0.5947, 0.9277, 0.8635], ["O", 0.8723, 0.5005, 0.1139], ["Nb", 0.5525, 0.2048, 0.0995], ["O", 0.9673, 0.8592, 0.6951], ["O", 0.5343, 0.7824, 0.3129], ["O", 0.9571, 0.4262, 0.8967], ["La", 0.1094, 0.1907, 0.2415], ["Nb", 0.9239, 0.3481, 0.0687], ["Nb", 0.3075, 0.2841, 0.4369], ["Nb", 0.8383, 0.5635, 0.8122], ["O", 0.2025, 0.736, 0.605], ["O", 0.0177, 0.9179, 0.4655], ["La", 0.6134, 0.6642, 0.6051], ["O", 0.457, 0.3359, 0.3795], ["O", 0.5529, 0.4546, 0.5714], ["La", 0.3513, 0.8314, 0.7342], ["La", 0.4251, 0.9869, 0.3391], ["Nb", 0.0961, 0.5176, 0.8554], ["O", 0.4433, 0.6536, 0.7054], ["O", 0.4079, 0.6039, 0.0906], ["O", 0.5918, 0.2633, 0.9424], ["La", 0.0743, 0.8665, 0.2576], ["O", 0.4015, 0.8499, 0.5246], ["O", 0.4002, 0.9209, 0.1438], ["O", 0.9048, 0.3014, 0.2289], ["O", 0.1237, 0.7016, 0.3902], ["O", 0.4036, 0.2725, 0.5902], ["Nb", 0.2558, 0.6386, 0.0308], ["Nb", 0.5758, 0.3014, 0.5164], ["O", 0.7153, 0.3291, 0.424], ["O", 0.071, 0.2764, 0.0539], ["O", 0.6561, 0.6234, 0.1749], ["O", 0.972, 0.0528, 0.8978], ["O", 0.5033, 0.0541, 0.9759], ["O", 0.1135, 0.0684, 0.6765], ["La", 0.5786, 0.4706, 0.9539], ["Nb", 0.703, 0.7627, 0.3391], ["La", 0.3525, 0.4843, 0.6681], ["La", 0.0546, 0.8607, 0.8943], ["O", 0.6984, 0.0551, 0.8152], ["O", 0.3649, 0.6042, 0.4359], ["O", 0.2738, 0.1328, 0.395], ["O", 0.6284, 0.2256, 0.6561], ["O", 0.1516, 0.5173, 0.0358], ["O", 0.5559, 0.3667, 0.144], ["O", 0.1893, 0.0333, 0.133], ["O", 0.9986, 0.2226, 0.442], ["O", 0.5876, 0.1224, 0.4421], ["La", 0.7918, 0.2313, 0.7874], ["La", 0.9964, 0.6933, 0.5457], ["La", 0.8016, 0.1453, 0.3589], ["O", 0.4121, 0.1533, 0.1654], ["O", 0.4752, 0.0031, 0.7368], ["O", 0.8435, 0.0772, 0.5852], ["O", 0.9706, 0.2924, 0.6864], ["O", 0.8123, 0.6301, 0.6672], ["O", 0.472, 0.8182, 0.9105], ["O", 0.9598, 0.6565, 0.904], ["La", 0.4537, 0.1997, 0.8015], ["La", 0.1107, 0.1954, 0.8511], ["O", 0.7246, 0.6297, 0.9091], ["La", 0.8216, 0.4872, 0.3208], ["O", 0.2644, 0.868, 0.3389], ["Nb", 0.0293, 0.3432, 0.5443], ["O", 0.194, 0.357, 0.5586], ["O", 0.2188, 0.6562, 0.8655], ["O", 0.9441, 0.0549, 0.2398], ["O", 0.9606, 0.8615, 0.0707], ["O", 0.7155, 0.8361, 0.4847]]}, "structure_after_r2scan": {"lattice_angstrom": [[11.384, -0.013, -0.09], [-0.013, 11.315, -0.048], [-0.09, -0.048, 11.424]], "sites_fractional": [["Nb", 0.2759, 0.7436, 0.4542], ["La", 0.8309, 0.7, 0.0772], ["O", 0.8253, 0.244, 0.9982], ["La", 0.493, 0.5321, 0.2843], ["O", 0.0337, 0.5497, 0.7058], ["O", 0.6616, 0.5998, 0.4007], ["O", 0.7315, 0.8655, 0.2113], ["La", 0.6431, 0.0041, 0.6038], ["O", 0.1938, 0.3969, 0.811], ["Nb", 0.3226, 0.0258, 0.0341], ["O", 0.2491, 0.9366, 0.9094], ["O", 0.2179, 0.3564, 0.322], ["La", 0.5394, 0.7902, 0.1013], ["O", 0.9549, 0.4778, 0.4814], ["O", 0.4484, 0.4161, 0.8298], ["O", 0.6328, 0.8363, 0.729], ["O", 0.7005, 0.871, 0.9817], ["O", 0.3026, 0.1687, 0.9357], ["O", 0.1768, 0.7606, 0.0984], ["O", 0.8632, 0.692, 0.3121], ["La", 0.8323, 0.0273, 0.0581], ["O", 0.7418, 0.4261, 0.8054], ["Nb", 0.9896, 0.9911, 0.6087], ["O", 0.68, 0.1337, 0.1806], ["Nb", 0.5945, 0.9271, 0.8633], ["O", 0.8715, 0.4998, 0.1146], ["Nb", 0.5536, 0.2043, 0.1024], ["O", 0.9697, 0.8555, 0.6968], ["O", 0.5333, 0.7823, 0.3112], ["O", 0.9583, 0.4232, 0.898], ["La", 0.1082, 0.1925, 0.2438], ["Nb", 0.9273, 0.3484, 0.0681], ["Nb", 0.3089, 0.288, 0.4359], ["Nb", 0.8365, 0.5628, 0.8093], ["O", 0.2016, 0.7354, 0.6027], ["O", 0.0149, 0.916, 0.4682], ["La", 0.6102, 0.6656, 0.5999], ["O", 0.459, 0.3384, 0.3816], ["O", 0.5585, 0.4548, 0.5757], ["La", 0.3485, 0.8348, 0.7313], ["La", 0.4226, 0.9855, 0.3421], ["Nb", 0.095, 0.515, 0.8537], ["O", 0.4418, 0.6576, 0.6998], ["O", 0.4044, 0.6066, 0.0919], ["O", 0.5935, 0.2636, 0.9483], ["La", 0.0675, 0.8633, 0.2598], ["O", 0.3993, 0.8516, 0.5227], ["O", 0.3957, 0.9204, 0.1442], ["O", 0.9086, 0.3008, 0.2278], ["O", 0.1207, 0.6987, 0.3882], ["O", 0.4055, 0.2746, 0.5906], ["Nb", 0.2518, 0.6402, 0.03], ["Nb", 0.5773, 0.3014, 0.518], ["O", 0.7152, 0.3257, 0.4254], ["O", 0.0733, 0.2742, 0.0556], ["O", 0.653, 0.6219, 0.1675], ["O", 0.971, 0.0534, 0.8961], ["O", 0.5072, 0.0525, 0.9804], ["O", 0.1181, 0.064, 0.678], ["La", 0.5841, 0.4703, 0.96], ["Nb", 0.7027, 0.7624, 0.3364], ["La", 0.3543, 0.4831, 0.6724], ["La", 0.055, 0.8596, 0.8986], ["O", 0.6992, 0.0556, 0.8209], ["O", 0.3641, 0.6056, 0.4323], ["O", 0.274, 0.1354, 0.3938], ["O", 0.6319, 0.2249, 0.6569], ["O", 0.1493, 0.5168, 0.0342], ["O", 0.5554, 0.3672, 0.1485], ["O", 0.1883, 0.0386, 0.1266], ["O", 0.0003, 0.2255, 0.4441], ["O", 0.584, 0.1191, 0.4446], ["La", 0.7997, 0.2284, 0.787], ["La", 0.995, 0.6916, 0.5462], ["La", 0.8049, 0.1426, 0.3616], ["O", 0.4133, 0.1516, 0.1653], ["O", 0.4763, 0.0046, 0.7378], ["O", 0.8455, 0.0766, 0.5895], ["O", 0.9768, 0.2896, 0.6875], ["O", 0.809, 0.6289, 0.6646], ["O", 0.4699, 0.8199, 0.9081], ["O", 0.9591, 0.6544, 0.9018], ["La", 0.4599, 0.2016, 0.803], ["La", 0.1171, 0.1901, 0.8562], ["O", 0.7231, 0.6294, 0.9046], ["La", 0.8197, 0.4841, 0.3192], ["O", 0.2584, 0.8689, 0.3393], ["Nb", 0.0304, 0.3469, 0.5476], ["O", 0.1954, 0.3643, 0.5542], ["O", 0.2166, 0.6568, 0.8653], ["O", 0.9447, 0.0517, 0.2429], ["O", 0.9559, 0.8617, 0.0706], ["O", 0.716, 0.8378, 0.4812]]}, "run_times": ["r²SCAN and HSE06 on the channel's crystal in our DFT code (4 atoms): 11 s on 16 vCPUs (Intel Xeon).", "melt, quench and vibrations of the glass with PET-MAD, 6 runs (93 atoms): 1,767 to 1,867 s each on 4 vCPUs (AMD EPYC).", "r²SCAN relaxation of the glass in our DFT code, 6 runs (93 atoms): 108 to 1,068 s each on 16 vCPUs (AMD EPYC, Intel Xeon).", "levels of the glass in our DFT code, once with HSE06 and twice with dielectric-dependent PBE0, 6 runs (93 atoms): 224 to 519 s each on 16 vCPUs (AMD EPYC, Intel Xeon).", "melt and quench of the insulator on the channel with PET-MAD, 10 runs (276 atoms): 713 to 1,403 s each on 16 vCPUs (AMD EPYC, Intel Xeon).", "r²SCAN relaxation of the stack in our DFT code, 10 runs (366 atoms): 435 to 1,606 s each on 16 vCPUs (AMD EPYC, Intel Xeon)."]}